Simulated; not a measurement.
{"formula": "Cu3GaS4", "space_group": "I-42m", "property": "optical response and colour of a metal", "method": {"name": "r²SCAN", "program": "dft", "known_error": "In our tests on 21 metals, its reflectance near 633 nm missed the measured one by 4 percentage points in the median, but by 19 to 28 in copper, TiN and AuAl₂, and in an earlier test by 38 in VN."}, "notes": ["The spectrum is that of independent particles, without local fields or spin–orbit coupling. The free electrons' damping isn't calculated, but taken as 0.1 eV. The transitions between bands are smeared by 0.1 eV, and their lifetimes, which would smooth peaks and dips, are left out.", "A reflectance is a flat surface's at normal incidence, and the colour is that of its mirror reflection in daylight. They and ε are means over polarisations. The film is free-standing and has that mean ε, and the sunlight is AM1.5G. The sphere is far smaller than the wavelength, and a value for a range is a mean over photon energy. The dip is the lowest clear local minimum from 390 to 750 nm, and its place is only rough.", "r²SCAN puts the filled d bands of Cu too high, so any transitions from them begin too low, in a true metal by some tenths of an eV.", "The lowest plasmon is taken as the first energy at which ε₁ rises through zero with an ε₂ under 2, or under 5 if that zero is sharp. The strongest peak of energy loss can lie far higher."], "structure": {"cell": {"a": 5.212, "c": 10.568}, "sites": [["Cu", "2a", 0, 0, 0], ["Cu", "4d", 0, 0.5, 0.25], ["Ga", "2b", 0, 0, 0.5], ["S", "8i", 0.2475, 0.2475, 0.1262]], "relaxed_in": "r²SCAN", "starting_structure": "a calculated one from the Alexandria database"}, "values": {"unscreened_plasma_energy_of_free_electrons_eV": 3.62, "polarisation_of_plasmon_and_onset": "none, as they are those of the mean ε", "lowest_plasmon_eV": 1.95, "interband_onset_eV": null, "width_of_clear_window_above_plasmon_eV": 0.43, "reflectance_percent": {"450 nm": 8, "550 nm": 5, "633 nm": 16, "650 nm": 30}, "permittivity_at_633_nm": {"ε1": 0.1, "ε2": 0.66}, "dip_in_reflectance": {"wavelength_nm": 590, "reflectance_percent": 2}, "interband_ε2": {"0.5 eV": 38, "0.75 eV": 12, "1 eV": 4.8, "1.25 eV": 2.4, "1.5 eV": 1.1, "2 eV": 0.49, "3 eV": 0.27, "5 eV": 4.4}, "colour_CIELAB": {"L*": 30, "a*": 16, "b*": -9, "C*": 19}, "sunlight_absorbed_by_an_opaque_piece_percent": 51, "daylight_through_a_10_nm_film_percent": 91, "width_of_hyperbolic_range_eV": 0.0, "absorption_of_a_small_sphere_in_water_um2_per_um3": {"400 to 700 nm": 8.0, "700 to 1350 nm": 38}, "mean_interband_ε2_from_800_to_2500_nm": 8.9}, "ground_state": {"method": "r²SCAN", "program": "dft", "energy_above_hull_meV_per_atom": 0, "magnetic_order": "none"}, "notes_on_the_results": {"notes": ["With the transitions between bands, the lowest plasmon lies at 1.95 eV, where the mean ε₁ rises through zero and ε₂, with the free electrons' part, is 0.67. By axis, the lowest plasmons are: 1.97 eV across c and 1.90 eV along c.", "Up to 8 eV, the mean ε₂ of the transitions between bands has local peaks of 1.2 at 2.5 eV, 8.4 at 5.8 eV and 7.8 at 7.2 eV. It is already over 1 at 0.3 eV, the lowest energy that is looked at, so no onset is given. But it falls under 1 higher up. Counting only energies below 5 eV, it stays there longest from 1.59 eV, and that stretch ends at 2.37 eV. It stays under 1 from the plasmon up to 2.37 eV, which is a clear window of 0.43 eV.", "At 633 nm, by axis, ε is −0.07 + 0.67i across c and 0.45 + 0.64i along c. Depending on the polarisation, it reflects 21% across c and 6% along c, a contrast of 15 points.", "Between 0.5 and 5 eV, a small sphere of it in water absorbs with its most prominent peak at 1.60 eV, where its cross-section for each volume is 121 μm² per μm³ and ε is −3.6 + 1.3i for the polarisation that absorbs most. The sphere's plasmon needs ε₁ near −3.5 and a small ε₂.", "From 7.82 eV to 7.98 eV, ε₁ is negative for one polarisation and positive for another, and that is the widest of several such stretches. But to count as hyperbolic it has to be larger in size than ε₂ in both, and no such range is 0.05 eV wide. Within that stretch it comes nearest at 7.90 eV, where ε is 0.27 + 5.6i across c and −0.31 + 6.1i along c."]}, "run_times": {"this_property": ["r²SCAN single point with independent-particle optics (8 atoms, 400 k-points, 43 empty bands): 14 min on 4 vCPUs (AMD EPYC)."]}}